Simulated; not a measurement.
{"material": "amorphous SiO₂/largely crystalline HfO₂ with an oxide layer of 75% Nb and 25% Sn", "family": "dipole layers between amorphous silica and largely crystalline hafnia", "design": {"dopant": "Nb", "codopant": "Sn", "share": 25}, "added_cations_1e14_per_cm2": {"Nb": 5.44, "Sn": 1.81}, "method": "Learned potentials made this structure. NEP89 quenched the two films, and PET-MAD relaxed them, and then, with every mass set to 25 u, melted the middle of the stack at 5000 K, held it at 3200 K for 4.5 ps, cooled it to 1400 K in 9 ps and then to 100 K, and relaxed it. r²SCAN at 500 eV (PAW, Γ point, dipole correction) then relaxed it for up to 12 steps, towards 0.12 eV/Å. Atoms tagged 0 stayed where the potentials put them, and those tagged 2 moved as one body. The undoped stacks' and crystalline oxides' values were calculated beforehand in the DFT code, with the same PAW files. A threshold shift is the vacuum step of a blank, which is the same stack with a layer of HfO₂, less this stack's.", "check_against_measurements": "This method missed its check: for six elements, differences between mean shifts were 0.32 V off, where 0.25 was allowed and predicting no change gives 0.44. That supports a large change's direction, and not its size. The other quantities are unchecked. No measured shift was compared for Nb. No measured shift was compared for Sn.", "limits": "There is no silicon channel, gate metal or fixed charge, and the layer was put at the interface by hand. The potentials have no explicit long-range electrostatics. PET-MAD's energies favour large dipoles more than r²SCAN's do, so it probably exaggerates differences between layers. The slab's free faces can set its gap. The melt's height is fixed by an assumed volume for each oxide, which the added thickness mostly repeats.", "note": "This is one small glass. Its step scatters from glass to glass by 0.6 to 1.2 V, depending on the layer, so only the mean of many is a prediction. A state's shares are as the DFT code divides it among the atoms, and another division would give other shares.", "zero_of_the_shifts": "The blank only adds HfO₂ to HfO₂, which should shift nothing, yet its vacuum step lies 0.26 ± 0.05 V from that of the stack with no layer, for an unknown cause. So the zero of these shifts is unsure by about that much, and those from the blank were mostly more negative than the measured ones. This layer's mean shift is negative from the blank and positive from the stack with no layer, so the calculation doesn't show which way it moves a threshold.", "threshold_shift_of_all_cells_V": {"mean": -0.261, "standard_error": 0.077, "cells": 123, "mean_from_the_stack_with_no_layer": 0.012}, "r2SCAN": {"vacuum_step_hafnia_less_silica_eV": -0.818, "slab_gap_eV": 2.99, "highest_filled_state_shares": {"Si": 0.0, "O": 0.94, "Hf": 0.03, "Nb": 0.01, "Sn": 0.02}, "lowest_empty_state_shares": {"Si": 0.01, "O": 0.27, "Hf": 0.01, "Nb": 0.7, "Sn": 0.01}, "threshold_shift_V": 0.197, "largest_force_left_eV_per_angstrom": 0.091, "dopants": {"Nb": {"effective_coordination_number": 4.48, "oxygen_bond_angstrom": 1.926, "share_of_its_oxygens_on_Si": 0.42, "share_of_its_oxygens_on_Hf": 0.31}, "Sn": {"effective_coordination_number": 4.86, "oxygen_bond_angstrom": 2.016, "share_of_its_oxygens_on_Si": 0.4, "share_of_its_oxygens_on_Hf": 0.4}}, "Si_O_Si_bridges": 40, "oxygens_on_one_Si": 15, "O_O_bonds": 0}, "structure_from_the_learned_potentials": {"cell_angstrom": [10.5, 10.5, 30.0], "elements": "Si O O Si Si O O O O Si O O O Si O Si O Si O O O O Si O Si Si Si Si O O Si O O O Si Si Si Si O O O O Si O O O Si O O O O O O O O Si O O O O O O O O O Si O Si O Si O Si O O O Hf O O Hf O Hf Hf Hf O O Hf Hf O Hf O O O Hf O Hf O O O O O Hf Hf O O Hf O Hf O O O O O O Hf Hf O O Hf O O O O O Hf O Hf O O O Hf O Hf O O O Hf Hf O O Hf O O O O Nb O O Nb Nb O Sn Nb O Sn O O O O O O O O O O O O O O Nb O Nb", "tags": "011110101110101011011100011100110011010010000101001111111101111000100001212211212121211222211211112122212211112111122122121122222212211212112121111111111111111111111111111", "positions_angstrom": [[6.169, 8.598, 8.581], [1.29, 10.024, 11.435], [9.948, 3.174, 9.826], [10.301, 0.158, 11.492], [9.165, 3.84, 15.882], [3.147, 6.063, 6.822], [0.004, 5.699, 10.572], [7.966, 6.501, 6.079], [5.434, 8.13, 9.965], [8.04, 8.744, 12.222], [3.852, 9.153, 15.556], [3.481, 0.656, 8.242], [7.318, 5.737, 13.144], [1.668, 5.991, 7.512], [6.556, 9.381, 11.991], [1.436, 3.488, 6.213], [10.301, 6.688, 13.575], [1.164, 7.191, 14.259], [7.749, 8.847, 8.773], [8.202, 2.131, 12.554], [4.821, 1.129, 10.275], [1.879, 7.448, 11.354], [9.06, 3.06, 6.559], [9.16, 4.525, 7.203], [2.323, 1.757, 8.43], [9.629, 4.38, 10.87], [5.871, 6.325, 13.689], [0.88, 7.001, 10.186], [2.502, 4.258, 5.2], [5.231, 5.897, 5.422], [8.859, 7.908, 9.49], [8.014, 4.574, 10.864], [0.892, 1.212, 8.951], [1.892, 6.64, 8.992], [5.251, 8.503, 11.54], [9.564, 2.63, 13.204], [6.396, 6.218, 6.566], [2.278, 8.865, 12.018], [6.425, 4.864, 7.503], [9.197, 1.808, 7.592], [8.187, 8.125, 13.689], [5.918, 7.503, 7.422], [6.14, 3.351, 6.926], [2.119, 2.193, 6.877], [5.834, 2.175, 7.996], [2.949, 2.824, 9.522], [3.899, 4.96, 5.85], [2.118, 0.425, 13.966], [10.445, 3.09, 5.618], [4.702, 3.563, 6.177], [0.209, 1.49, 12.525], [5.748, 8.488, 17.623], [10.369, 4.902, 15.527], [9.988, 3.993, 12.43], [5.195, 7.206, 12.521], [3.905, 2.389, 10.786], [4.988, 3.477, 11.299], [9.449, 0.602, 10.194], [7.493, 2.953, 6.044], [4.919, 5.168, 14.226], [8.26, 7.675, 10.996], [10.416, 8.293, 9.845], [7.224, 2.119, 10.126], [9.209, 6.753, 8.41], [0.376, 6.528, 6.592], [5.028, 0.92, 8.66], [9.263, 9.793, 12.311], [9.854, 1.72, 9.075], [5.696, 10.062, 8.16], [9.309, 6.097, 6.962], [1.32, 4.409, 7.573], [1.853, 1.752, 13.162], [7.33, 10.049, 22.982], [5.352, 2.307, 16.816], [2.076, 2.313, 24.748], [5.58, 3.684, 23.272], [9.137, 8.671, 21.207], [5.633, 6.119, 20.804], [3.832, 6.268, 24.375], [7.36, 6.02, 18.867], [2.08, 3.683, 23.275], [5.785, 9.666, 19.262], [9.079, 8.935, 23.275], [5.474, 0.826, 20.695], [5.583, 5.123, 24.799], [7.241, 2.008, 20.643], [0.253, 7.253, 20.73], [7.329, 7.523, 22.791], [0.332, 6.27, 24.375], [0.327, 7.522, 22.791], [9.08, 7.564, 24.748], [5.626, 8.608, 21.082], [2.04, 9.995, 19.469], [5.582, 10.373, 24.798], [2.199, 4.629, 19.382], [3.808, 5.932, 19.106], [0.313, 8.699, 19.336], [2.128, 3.844, 17.354], [2.077, 7.563, 24.75], [9.039, 0.948, 20.998], [2.079, 8.934, 23.276], [7.332, 6.269, 24.374], [3.825, 7.522, 22.792], [1.646, 9.255, 17.444], [0.33, 1.02, 24.373], [0.33, 10.047, 22.985], [0.291, 2.1, 20.675], [5.497, 3.403, 21.112], [2.043, 8.662, 21.15], [2.242, 6.073, 14.625], [0.326, 2.271, 22.789], [0.363, 3.727, 19.41], [9.012, 3.412, 21.058], [8.99, 4.549, 19.236], [7.381, 7.207, 20.729], [9.08, 10.373, 24.798], [3.824, 2.271, 22.789], [5.59, 4.753, 19.3], [0.332, 4.799, 22.986], [2.081, 10.372, 24.799], [2.234, 3.463, 21.072], [5.577, 2.314, 24.744], [1.93, 6.151, 20.707], [3.81, 7.342, 20.629], [2.083, 5.121, 24.8], [3.83, 1.02, 24.373], [9.077, 2.314, 24.744], [3.83, 4.798, 22.985], [5.578, 7.564, 24.747], [9.08, 3.685, 23.273], [3.791, 8.89, 19.354], [7.331, 1.021, 24.371], [3.829, 10.047, 22.985], [7.529, 8.614, 19.375], [3.654, 3.39, 15.483], [5.58, 8.935, 23.274], [3.856, 2.004, 20.685], [7.326, 2.274, 22.788], [7.217, 3.472, 19.253], [9.066, 10.04, 19.543], [9.081, 5.123, 24.798], [10.487, 6.388, 18.504], [7.331, 4.8, 22.983], [6.461, 7.042, 15.04], [10.475, 8.033, 17.429], [0.749, 8.095, 15.573], [5.694, 5.086, 17.138], [5.611, 3.735, 15.348], [8.572, 6.438, 14.463], [2.102, 0.926, 20.949], [1.842, 4.328, 15.405], [6.914, 3.119, 11.465], [7.801, 4.599, 15.351], [6.663, 6.888, 17.058], [3.505, 0.945, 18.78], [3.816, 9.247, 11.759], [9.255, 9.33, 17.492], [3.927, 3.378, 19.057], [9.104, 3.578, 17.43], [9.108, 6.062, 20.773], [1.458, 3.066, 13.95], [1.965, 8.467, 13.579], [7.357, 0.596, 19.082], [8.683, 7.007, 16.32], [2.889, 1.978, 11.976], [2.495, 1.049, 16.41], [9.446, 2.595, 14.818], [6.116, 2.801, 13.955], [2.28, 9.771, 15.588], [0.295, 0.73, 19.168], [3.554, 2.303, 17.288]]}, "structure_after_r2SCAN": {"cell_angstrom": [10.5, 10.5, 30.0], "elements": "Si O O Si Si O O O O Si O O O Si O Si O Si O O O O Si O Si Si Si Si O O Si O O O Si Si Si Si O O O O Si O O O Si O O O O O O O O Si O O O O O O O O O Si O Si O Si O Si O O O Hf O O Hf O Hf Hf Hf O O Hf Hf O Hf O O O Hf O Hf O O O O O Hf Hf O O Hf O Hf O O O O O O Hf Hf O O Hf O O O O O Hf O Hf O O O Hf O Hf O O O Hf Hf O O Hf O O O O Nb O O Nb Nb O Sn Nb O Sn O O O O O O O O O O O O O O Nb O Nb", "tags": "011110101110101011011100011100110011010010000101001111111101111000100001212211212121211222211211112122212211112111122122121122222212211212112121111111111111111111111111111", "positions_angstrom": [[6.169, 8.598, 8.581], [1.282, 9.98, 11.403], [9.94, 3.172, 9.807], [10.299, 0.13, 11.475], [9.238, 3.798, 15.861], [3.147, 6.063, 6.822], [0.005, 5.677, 10.566], [7.966, 6.501, 6.079], [5.433, 8.129, 9.966], [8.028, 8.731, 12.222], [3.85, 8.859, 15.488], [3.481, 0.656, 8.242], [7.276, 5.746, 13.132], [1.668, 5.991, 7.512], [6.539, 9.361, 12.008], [1.436, 3.488, 6.213], [10.279, 6.621, 13.542], [1.171, 7.063, 14.208], [7.749, 8.847, 8.773], [8.288, 2.136, 12.586], [4.801, 1.124, 10.267], [1.88, 7.417, 11.35], [9.06, 3.06, 6.559], [9.16, 4.525, 7.203], [2.323, 1.757, 8.43], [9.654, 4.347, 10.898], [5.845, 6.328, 13.704], [0.872, 6.981, 10.186], [2.502, 4.258, 5.2], [5.231, 5.897, 5.422], [8.851, 7.898, 9.496], [8.052, 4.549, 10.947], [0.892, 1.212, 8.951], [1.892, 6.64, 8.992], [5.238, 8.488, 11.545], [9.664, 2.592, 13.221], [6.396, 6.218, 6.566], [2.265, 8.837, 12.012], [6.425, 4.864, 7.503], [9.197, 1.808, 7.592], [8.191, 8.114, 13.688], [5.918, 7.503, 7.422], [6.14, 3.351, 6.926], [2.119, 2.193, 6.877], [5.834, 2.175, 7.996], [2.958, 2.834, 9.505], [3.899, 4.96, 5.85], [2.226, 0.295, 13.9], [10.445, 3.09, 5.618], [4.702, 3.563, 6.177], [0.254, 1.412, 12.531], [5.764, 8.432, 17.589], [10.472, 4.835, 15.556], [10.12, 3.936, 12.422], [5.16, 7.197, 12.534], [3.916, 2.404, 10.777], [4.974, 3.495, 11.307], [9.445, 0.598, 10.185], [7.493, 2.953, 6.044], [4.93, 5.155, 14.27], [8.246, 7.66, 10.996], [10.407, 8.277, 9.851], [7.149, 2.089, 10.284], [9.209, 6.753, 8.41], [0.376, 6.528, 6.592], [5.028, 0.92, 8.66], [9.252, 9.777, 12.293], [9.854, 1.72, 9.075], [5.696, 10.062, 8.16], [9.309, 6.097, 6.962], [1.32, 4.409, 7.573], [1.906, 1.642, 13.15], [7.36, 9.927, 22.957], [5.439, 2.245, 16.736], [2.107, 2.192, 24.723], [5.611, 3.563, 23.248], [9.174, 8.568, 21.17], [5.666, 6.015, 20.769], [3.862, 6.147, 24.35], [7.385, 5.95, 18.836], [2.11, 3.562, 23.25], [5.802, 9.584, 19.258], [9.11, 8.813, 23.25], [5.507, 0.722, 20.689], [5.613, 5.001, 24.774], [7.273, 1.913, 20.623], [0.287, 7.156, 20.706], [7.359, 7.401, 22.766], [0.362, 6.148, 24.35], [0.358, 7.4, 22.766], [9.11, 7.443, 24.723], [5.65, 8.499, 21.058], [2.078, 9.896, 19.438], [5.612, 10.252, 24.773], [2.23, 4.512, 19.346], [3.838, 5.831, 19.067], [0.351, 8.609, 19.305], [2.18, 3.678, 17.306], [2.108, 7.442, 24.725], [9.075, 0.85, 20.965], [2.11, 8.812, 23.252], [7.362, 6.148, 24.35], [3.855, 7.4, 22.767], [1.672, 9.177, 17.396], [0.361, 0.899, 24.348], [0.36, 9.926, 22.96], [0.327, 1.992, 20.647], [5.522, 3.3, 21.082], [2.069, 8.545, 21.118], [2.266, 5.934, 14.465], [0.357, 2.15, 22.764], [0.394, 3.625, 19.378], [9.05, 3.308, 21.035], [9.027, 4.463, 19.228], [7.409, 7.118, 20.708], [9.11, 10.251, 24.774], [3.854, 2.15, 22.764], [5.619, 4.658, 19.271], [0.362, 4.677, 22.961], [2.111, 10.25, 24.774], [2.273, 3.356, 21.032], [5.608, 2.193, 24.719], [1.956, 6.038, 20.659], [3.83, 7.23, 20.606], [2.113, 5.0, 24.775], [3.861, 0.899, 24.348], [9.108, 2.193, 24.719], [3.861, 4.676, 22.96], [5.608, 7.442, 24.722], [9.111, 3.564, 23.248], [3.818, 8.784, 19.338], [7.361, 0.899, 24.346], [3.86, 9.926, 22.96], [7.544, 8.535, 19.356], [3.725, 3.324, 15.44], [5.61, 8.814, 23.249], [3.894, 1.903, 20.659], [7.356, 2.152, 22.763], [7.253, 3.394, 19.246], [9.09, 9.953, 19.508], [9.112, 5.002, 24.774], [10.527, 6.298, 18.478], [7.362, 4.679, 22.958], [6.464, 7.034, 15.046], [10.52, 7.946, 17.414], [0.838, 7.897, 15.583], [5.765, 5.007, 17.078], [5.669, 3.692, 15.302], [8.557, 6.414, 14.44], [2.139, 0.814, 20.914], [1.908, 4.238, 15.371], [6.907, 3.136, 11.603], [7.886, 4.542, 15.266], [6.691, 6.834, 17.052], [3.563, 0.85, 18.753], [3.802, 9.228, 11.761], [9.295, 9.24, 17.457], [3.981, 3.275, 19.01], [9.1, 3.542, 17.405], [9.135, 5.969, 20.748], [1.479, 2.909, 13.998], [1.916, 8.397, 13.562], [7.38, 0.516, 19.063], [8.69, 6.942, 16.299], [2.896, 1.953, 11.95], [2.749, 0.853, 16.318], [9.529, 2.534, 14.836], [6.15, 2.833, 13.826], [2.331, 9.586, 15.515], [0.327, 0.639, 19.137], [3.642, 2.182, 17.23]]}, "run_times": ["melt and quench of 2 cells with the learned potential PET-MAD, 64 runs (171 atoms): 3,361 to 6,929 s each on 4 vCPUs (AMD EPYC, Intel Xeon).", "r²SCAN relaxation, 128 runs (171 atoms): 155 to 892 s each on 16 vCPUs (AMD EPYC, Intel Xeon).", "HSE06 single point, 4 runs (171 atoms): 633 to 824 s each on 16 vCPUs (AMD EPYC, Intel Xeon)."]}